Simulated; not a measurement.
{"series": "Core levels of the products of the adsorption of the chlorosilanes on bare hexagonal La₂O₃(0001)", "what_changes": "the number of Cl", "about": "These values are gathered from the members' own records, and the series may have further members that aren't given here. A pair of members is compared in the methods that have both. The methods disagree on it if two put it in opposite orders, each by more than any stated margin, and it's otherwise too close to tell if one is within that margin. Signs are counted likewise. A percentage is null where the mean size is within the margin. Agreement between methods doesn't show that they're right.", "quantities": [{"quantity": "Si 2p3/2 binding energy from the clean face's vacuum level, in eV", "methods_and_checks": ["Plane-wave PAW DFT in VASP 6.6.1, as the difference of total energies with and without a core hole, corrected on a surface for the hole's periodic images. Each functional takes the same structure, which r²SCAN+rVV10 in our DFT code relaxed, mostly from a learned potential's proposal. Each element's binding energies are tied to one measured line, so the functionals' agreement on their size shows little, and it's their changes between members that test them. The runs have a frozen core, and on our test molecules r²SCAN's 2p shifts of Al, Si, P and S were on average 6 to 7% larger than all-electron PySCF's, by up to 0.6 eV, and some metals' were off by as large a share or more. A small shift whose initial- and final-state parts nearly cancel can be off by a larger one. A member with unlike atoms of an element gives the sort that its note names. Unless the quantity names an element, that atom can be of another element from one member to the next, as the one that binds comes first. Outside metals each face has its own zero, its vacuum level, so a change of binding energy between faces includes that of their potentials, and spectra wouldn't show it as it stands. Members can differ in their site and coverage, and their own records have the known errors."], "members": [{"member": "SiH2Cl2", "note": "2p3/2 of Si in ClH2Si, bonded to 2 H and Cl, and to O of the surface; its own record has a doubt; its sort is unchecked against measurements. Its energy was slow to settle, as La₂O₃'s is without a hole too.", "r²SCAN": 106.46, "HSE06": 106.56, "PBEsol": 106.31}, {"member": "SiHCl3", "note": "2p3/2 of Si in Cl2HSi, bonded to H and 2 Cl, and to O of the surface; its own record has a doubt; its sort is unchecked against measurements. Its energy was slow to settle, as La₂O₃'s is without a hole too.", "r²SCAN": 107.3, "HSE06": 107.41, "PBEsol": 107.1}, {"member": "SiCl4", "note": "2p3/2 of Si in Cl3Si, bonded to 3 Cl, and to O of the surface; its own record has a doubt; its sort is unchecked against measurements. Its energy was slow to settle, as La₂O₃'s is without a hole too.", "r²SCAN": 108.19, "HSE06": 108.32, "PBEsol": 107.94}], "agreement": {"margin": 0.1, "all methods": {"on_each_member's_sign": {"agree": 3, "disagree": 0}, "on_each_pair's_order": {"agree": 3, "disagree": 0}}, "HSE06 against r²SCAN": {"on_each_member's_sign": {"agree": 3, "disagree": 0}, "on_each_pair's_order": {"agree": 3, "disagree": 0}, "mean_difference": 0.113, "mean_absolute_difference_as_percent_of_the_mean_size": 0.1, "mean_absolute_difference_in_changes_between_members_as_percent_of_their_mean_size": 1.7}, "PBEsol against r²SCAN": {"on_each_member's_sign": {"agree": 3, "disagree": 0}, "on_each_pair's_order": {"agree": 3, "disagree": 0}, "mean_difference": -0.2, "mean_absolute_difference_as_percent_of_the_mean_size": 0.2, "mean_absolute_difference_in_changes_between_members_as_percent_of_their_mean_size": 5.8}}}, {"quantity": "shift of the named atom's line from the free molecule's, in eV", "methods_and_checks": ["Plane-wave PAW DFT in VASP 6.6.1, as the difference of total energies with and without a core hole, corrected on a surface for the hole's periodic images. Each functional takes the same structure, which r²SCAN+rVV10 in our DFT code relaxed, mostly from a learned potential's proposal. Each element's binding energies are tied to one measured line, so the functionals' agreement on their size shows little, and it's their changes between members that test them. The runs have a frozen core, and on our test molecules r²SCAN's 2p shifts of Al, Si, P and S were on average 6 to 7% larger than all-electron PySCF's, by up to 0.6 eV, and some metals' were off by as large a share or more. A small shift whose initial- and final-state parts nearly cancel can be off by a larger one. A member with unlike atoms of an element gives the sort that its note names. Unless the quantity names an element, that atom can be of another element from one member to the next, as the one that binds comes first. Outside metals each face has its own zero, its vacuum level, so a change of binding energy between faces includes that of their potentials, and spectra wouldn't show it as it stands. Members can differ in their site and coverage, and their own records have the known errors."], "members": [{"member": "SiH2Cl2", "note": "2p3/2 of Si in ClH2Si, bonded to 2 H and Cl, and to O of the surface; counted from free SiH2Cl2's Si bonded to 2 H and 2 Cl; its own record has a doubt; its sort is unchecked against measurements. Its energy was slow to settle, as La₂O₃'s is without a hole too.", "r²SCAN": -2.38, "HSE06": -2.32, "PBEsol": -2.42}, {"member": "SiHCl3", "note": "2p3/2 of Si in Cl2HSi, bonded to H and 2 Cl, and to O of the surface; counted from free SiHCl3's Si bonded to H and 3 Cl; its own record has a doubt; its sort is unchecked against measurements. Its energy was slow to settle, as La₂O₃'s is without a hole too.", "r²SCAN": -2.25, "HSE06": -2.2, "PBEsol": -2.28}, {"member": "SiCl4", "note": "2p3/2 of Si in Cl3Si, bonded to 3 Cl, and to O of the surface; counted from free SiCl4's Si bonded to 4 Cl; its own record has a doubt; its sort is unchecked against measurements. Its energy was slow to settle, as La₂O₃'s is without a hole too.", "r²SCAN": -2.01, "HSE06": -1.96, "PBEsol": -2.05}], "agreement": {"margin": 0.1, "all methods": {"on_each_member's_sign": {"agree": 3, "disagree": 0}, "on_each_pair's_order": {"agree": 3, "disagree": 0}}, "HSE06 against r²SCAN": {"on_each_member's_sign": {"agree": 3, "disagree": 0}, "on_each_pair's_order": {"agree": 3, "disagree": 0}, "mean_difference": 0.0533, "mean_absolute_difference_as_percent_of_the_mean_size": 2.4, "mean_absolute_difference_in_changes_between_members_as_percent_of_their_mean_size": 2.7}, "PBEsol against r²SCAN": {"on_each_member's_sign": {"agree": 3, "disagree": 0}, "on_each_pair's_order": {"agree": 3, "disagree": 0}, "mean_difference": -0.0367, "mean_absolute_difference_as_percent_of_the_mean_size": 1.7, "mean_absolute_difference_in_changes_between_members_as_percent_of_their_mean_size": 2.7}}}, {"quantity": "Cl 2p3/2 binding energy from the clean face's vacuum level, in eV", "methods_and_checks": ["Plane-wave PAW DFT in VASP 6.6.1, as the difference of total energies with and without a core hole, corrected on a surface for the hole's periodic images. Each functional takes the same structure, which r²SCAN+rVV10 in our DFT code relaxed, mostly from a learned potential's proposal. Each element's binding energies are tied to one measured line, so the functionals' agreement on their size shows little, and it's their changes between members that test them. The runs have a frozen core, and on our test molecules r²SCAN's 2p shifts of Al, Si, P and S were on average 6 to 7% larger than all-electron PySCF's, by up to 0.6 eV, and some metals' were off by as large a share or more. A small shift whose initial- and final-state parts nearly cancel can be off by a larger one. A member with unlike atoms of an element gives the sort that its note names. Unless the quantity names an element, that atom can be of another element from one member to the next, as the one that binds comes first. Outside metals each face has its own zero, its vacuum level, so a change of binding energy between faces includes that of their potentials, and spectra wouldn't show it as it stands. Members can differ in their site and coverage, and their own records have the known errors."], "members": [{"member": "SiH2Cl2", "note": "2p3/2 of Cl, bonded to 2 La of the surface; its own record has a doubt; its sort is unchecked against measurements. Its energy was slow to settle, as La₂O₃'s is without a hole too.", "r²SCAN": 202.41, "HSE06": 202.44, "PBEsol": 202.49}, {"member": "SiHCl3", "note": "2p3/2 of Cl, bonded to 2 La of the surface; its own record has a doubt; its sort is unchecked against measurements. Its energy was slow to settle, as La₂O₃'s is without a hole too.", "r²SCAN": 202.38, "HSE06": 202.4, "PBEsol": 202.44}, {"member": "SiCl4", "note": "2p3/2 of Cl, bonded to 3 La of the surface; its own record has a doubt; its sort is unchecked against measurements. Its energy was slow to settle, as La₂O₃'s is without a hole too.", "r²SCAN": 202.31, "HSE06": 202.32, "PBEsol": 202.39}], "agreement": {"margin": 0.1, "all methods": {"on_each_member's_sign": {"agree": 3, "disagree": 0}, "on_each_pair's_order": {"agree": 0, "disagree": 0, "too_close_to_tell": 3}}, "HSE06 against r²SCAN": {"on_each_member's_sign": {"agree": 3, "disagree": 0}, "on_each_pair's_order": {"agree": 0, "disagree": 0, "too_close_to_tell": 3}, "mean_difference": 0.02, "mean_absolute_difference_as_percent_of_the_mean_size": 0.0, "mean_absolute_difference_in_changes_between_members_as_percent_of_their_mean_size": null}, "PBEsol against r²SCAN": {"on_each_member's_sign": {"agree": 3, "disagree": 0}, "on_each_pair's_order": {"agree": 0, "disagree": 0, "too_close_to_tell": 3}, "mean_difference": 0.0733, "mean_absolute_difference_as_percent_of_the_mean_size": 0.0, "mean_absolute_difference_in_changes_between_members_as_percent_of_their_mean_size": null}}}, {"quantity": "shift from the substrate's own line, of a surface atom that the species has changed, in eV", "methods_and_checks": ["Plane-wave PAW DFT in VASP 6.6.1, as the difference of total energies with and without a core hole, corrected on a surface for the hole's periodic images. Each functional takes the same structure, which r²SCAN+rVV10 in our DFT code relaxed, mostly from a learned potential's proposal. Each element's binding energies are tied to one measured line, so the functionals' agreement on their size shows little, and it's their changes between members that test them. The runs have a frozen core, and on our test molecules r²SCAN's 2p shifts of Al, Si, P and S were on average 6 to 7% larger than all-electron PySCF's, by up to 0.6 eV, and some metals' were off by as large a share or more. A small shift whose initial- and final-state parts nearly cancel can be off by a larger one. A member with unlike atoms of an element gives the sort that its note names. Unless the quantity names an element, that atom can be of another element from one member to the next, as the one that binds comes first. Outside metals each face has its own zero, its vacuum level, so a change of binding energy between faces includes that of their potentials, and spectra wouldn't show it as it stands. Members can differ in their site and coverage, and their own records have the known errors."], "members": [{"member": "SiH2Cl2", "note": "1s of surface O bonded to 3 La, and to Si of the species; its own record has a doubt; its sort is unchecked against measurements. Its energy was slow to settle, as La₂O₃'s is without a hole too.", "r²SCAN": 2.37, "HSE06": 2.43, "PBEsol": 2.15}, {"member": "SiHCl3", "note": "1s of surface O bonded to 3 La, and to Si of the species; its own record has a doubt; its sort is unchecked against measurements. Its energy was slow to settle, as La₂O₃'s is without a hole too.", "r²SCAN": 2.62, "HSE06": 2.69, "PBEsol": 2.39}, {"member": "SiCl4", "note": "1s of surface O bonded to 3 La, and to Si of the species; its own record has a doubt; its sort is unchecked against measurements. Its energy was slow to settle, as La₂O₃'s is without a hole too.", "r²SCAN": 2.89, "HSE06": 2.97, "PBEsol": 2.65}], "agreement": {"margin": 0.1, "all methods": {"on_each_member's_sign": {"agree": 3, "disagree": 0}, "on_each_pair's_order": {"agree": 3, "disagree": 0}}, "HSE06 against r²SCAN": {"on_each_member's_sign": {"agree": 3, "disagree": 0}, "on_each_pair's_order": {"agree": 3, "disagree": 0}, "mean_difference": 0.07, "mean_absolute_difference_as_percent_of_the_mean_size": 2.7, "mean_absolute_difference_in_changes_between_members_as_percent_of_their_mean_size": 3.8}, "PBEsol against r²SCAN": {"on_each_member's_sign": {"agree": 3, "disagree": 0}, "on_each_pair's_order": {"agree": 3, "disagree": 0}, "mean_difference": -0.23, "mean_absolute_difference_as_percent_of_the_mean_size": 8.8, "mean_absolute_difference_in_changes_between_members_as_percent_of_their_mean_size": 3.8}}}]}